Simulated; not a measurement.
{"formula": "V2MnRu", "space_group": "P4/mmm", "property": "surface energy and work function", "of": {"face": "(0 0 1)", "termination": "half a plane of Ru, with V at 1.52 Å beneath it as cut"}, "method": {"name": "r²SCAN on a slab", "program": "dft", "known_error": "In our r²SCAN tests on four faces of Fe and Ni, work functions were 0.25 to 1.0 eV too low, and Fe's mean surface energy matched measurement; other magnets' are untested."}, "notes": ["The slab was started in the crystal's magnetic order, and no other was tried at the face.", "The surface stress is rough: in our test on one face of a metal, it went from 0.8 to 1.9 N/m with the mesh and the thickness.", "The moments are sizes, for each element's outermost atoms, however deep those lie. Each is within a sphere whose radius is about 0.4 of its atom's shortest bond, so a change in that bond at the face changes the value by that alone.", "The cut leaves half of one plane on each side, and a face that ends in a whole plane can have very different values.", "The cut breaks 44.9 V–Ru (2.60 Å), 22.4 Ru–Ru (2.98 Å), 11.2 Mn–Ru (2.99 Å) and 11.2 V–V (3.04 Å) bonds per nm², for the two new faces together.", "The slab is bare and stoichiometric. A learned potential (PET-OMat) chose its cut and starting positions, from which r²SCAN relaxed it. A reconstruction may have been missed, and no other thickness was tried.", "The remaining notes are on the crystal's structure and ground state.", "r²SCAN can give a metal moments that are too large, or that the real one lacks, and can choose the wrong order."], "caution": "The crystal's structure or ground state is in some doubt; see the notes after the results.", "structure": {"cell": {"a": 2.985, "c": 5.984}, "sites": [["V", "2g", 0, 0, 0.2459], ["Mn", "1c", 0.5, 0.5, 0], ["Ru", "1d", 0.5, 0.5, 0.5]], "relaxed_in": "r²SCAN", "starting_structure": "a calculated one from the Open Quantum Materials Database", "slab": {"atoms": 24, "thickness_A": 18.0, "surface_cell": {"a": 4.22, "b": 4.22, "gamma": 90.0}}}, "values": {"surface_energy_J_per_m2": 3.01, "work_function_eV": 3.74, "tensile_surface_stress_averaged_over_directions_N_per_m": 1.7, "outer_atoms_move_out_from_slab_middle_A": {"Ru": -0.33}, "moment_within_spheres_of_topmost_atoms_μB": {"Ru": 0.59, "V": 1.49, "Mn": 2.78}, "their_moment_within_spheres_in_the_crystal_μB": {"Ru": 0.45, "V": 1.47, "Mn": 2.75}}, "ground_state": {"method": "r²SCAN", "program": "dft", "energy_above_hull_meV_per_atom": 34, "magnetic_order": "ferrimagnetic"}, "notes_on_the_results": {"notes": ["Another cut of this face gives 2.66 J/m², as the mean of its two sides.", "The remaining notes are on the crystal's structure and ground state.", "Learned potentials relaxed some other structures of this formula and put them higher, and DFT didn't calculate them, so one may still be lower."]}, "run_times": {"this_property": ["The learned potential PET-OMat, first guess at the structure, which DFT may not use (4 atoms): 7 s on 4 vCPUs (AMD EPYC).", "The learned potential PET-OMat, screening and relaxations of candidate slabs, 3 runs (at most 96 atoms): from 29 s (1 face) to 91 s (14 faces) on 16 vCPUs, summing to 2.5 min.", "r²SCAN relaxation in a fixed cell, 5 runs (spin-polarised, cell with vacuum): from 39 s (20 atoms, 65 k-points, 6 steps) to 2.8 min (32 atoms, 52 k-points, 7 steps) on 16 vCPUs, summing to 7.2 min.", "r²SCAN single point, 7 runs (spin-polarised): from 20 s (8 atoms, 1,859 k-points) to 80 s (32 atoms, 95 k-points, cell with vacuum) on 16 vCPUs, summing to 5.0 min.", "r²SCAN single point, 3 runs (4 atoms, spin-polarised): from 30 s (3,971 k-points) to 88 s (4,123 k-points) on 4 vCPUs (Intel Xeon), summing to 3.0 min.", "Together these used 4.1 vCPU-hours.", "These runs were for 5 cuts of its faces together."]}}